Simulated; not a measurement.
{"formula": "C4H12Cl4FeN", "space_group": "Pma2", "property": "magnetic ground state among collinear orders", "method": {"name": "r²SCAN+rVV10", "program": "dft", "known_error": "On insulators without a U in our tests, it told rightly whether a magnet has a net moment or is an antiferromagnet in 124 of 135, missed measured ordered moments by 0.4 μB on average, and gave an order to 9 of 22 that really have none. Its competing phases and elements may have used any of our builds. Put on one zero, their energies agreed within 0.13 meV per atom in nine of ten, but about one magnetic run in fifty ended in another state."}, "notes": ["The moments are spins alone, and a site's is that within a sphere whose radius is about 0.4 of its atom's shortest bond.", "A label such as Cl1 counts that element's sites, in the structure's order.", "Without a U, the gap in r²SCAN+rVV10 of a compound with moments on an open d shell can be several times too narrow."], "caution": "Some of these results are doubtful; see the notes after them.", "structure": {"cell": {"a": 13.862, "b": 6.359, "c": 6.191}, "sites": [["N", "2a", 0, 0, 0.0065], ["H", "4d", 0.035, 0.2227, 0.2472], ["H", "4d", 0.0465, 0.6862, 0.0426], ["H", "4d", 0.0634, 0.1886, 0.7644], ["H", "4d", 0.088, 0.8623, 0.2454], ["H", "4d", 0.1041, 0.9213, 0.7709], ["H", "4d", 0.1437, 0.1037, 0.9717], ["Fe", "2c", 0.25, 0.4296, 0.4133], ["C", "4d", 0.0266, 0.8176, 0.1462], ["C", "4d", 0.0841, 0.0575, 0.8674], ["Cl", "2c", 0.25, 0.0816, 0.4257], ["Cl", "2c", 0.25, 0.5212, 0.0725], ["Cl", "4d", 0.1193, 0.5498, 0.5693]], "relaxed_in": "r²SCAN+rVV10", "starting_structure": "a measured one from the Crystallography Open Database"}, "values": {"magnetic_order": "antiferromagnetic", "kind_of_order_is_decided_in_this_method": true, "net_moment_μB_per_formula_unit": 0.0, "site_moments_μB": {"Fe": [3.77, -3.77], "Cl1": [0.16, -0.16], "Cl2": [0.18, -0.18], "Cl3": [0.16, -0.16]}, "list_of_orders": [{"order": "spins opposed in all of the Fe–Fe pairs at 6.19 Å, none at 6.36 Å and all at 7.00 Å", "energy_meV_per_magnetic_atom": -4.9}, {"order": "the ground state's order (spins opposed in none of the Fe–Fe pairs at 6.19 Å, none at 6.36 Å and all at 7.00 Å)", "energy_meV_per_magnetic_atom": -4.8}, {"order": "spins opposed in all of the Fe–Fe pairs at 6.19 Å, all at 6.36 Å and all at 7.00 Å", "energy_meV_per_magnetic_atom": -4.1}, {"order": "spins opposed in none of the Fe–Fe pairs at 6.19 Å, all at 6.36 Å and all at 7.00 Å", "energy_meV_per_magnetic_atom": -4.0}, {"order": "parallel spins", "energy_meV_per_magnetic_atom": 0}]}, "ground_state": {"method": "r²SCAN+rVV10", "program": "dft", "energy_above_hull_meV_per_atom": 70}, "notes_on_the_results": {"notes": ["By their coarse meshes of k-points, the list's energies can be several meV off.", "Its volume ends 8% smaller than in the measured structure from which it began. The calculation leaves out thermal and zero-point expansion.", "Spins are parallel out to 6.36 Å, and opposed in all of the Fe–Fe pairs at 6.99 Å and in all at 8.83 Å. The spins form alternating (100) layers, 6.9 Å apart. With its spins parallel, the net moment is 5.00 μB per formula unit, which counts the spin outside the spheres too.", "This is the lowest state found from 13 collinear starts. The list's distances and energies, per Fe, are from rougher runs with fewer k-points, on the structure relaxed from parallel spins. With the two compared states relaxed and with the full k-points, this state lies 4.9 meV per Fe below parallel spins. The order that is lowest in the list has no final run to set against this one, so the pattern of the opposed spins is in doubt. The list leaves out further states, from −2.5 up."]}}